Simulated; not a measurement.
{"property": "adsorption energy", "adsorbate": "WF6", "adsorbate_name": "tungsten hexafluoride", "adsorbate_formula": "F6W", "surface": "bare bixbyite In₂O₃(111)", "series": ["Adsorption of compounds of W on bare bixbyite In₂O₃(111), changing the ligands", "Adsorption of the compounds MF6 on bare bixbyite In₂O₃(111), changing the central atom M", "Adsorption of WF6 on bare oxides, changing the oxide", "Adsorption of WF6 on bixbyite In₂O₃(111), changing how the surface is ended"], "definition": "The energy of the slab with one adsorbate, less those of the relaxed clean slab and the free adsorbate, so that a negative one means binding. It has no zero-point, thermal or spin–orbit term.", "method": "Plane-wave PAW DFT, with a dipole correction and Gaussian smearing of 0.01 eV, extrapolated to none. r²SCAN+rVV10 relaxed the slabs at a cutoff of 570 eV with the Γ point. rev-vdW-DF2, RPBE-D3, HSE06-D3 and ωB97M-V are self-consistent single points on those structures, at 510 eV (570 for ωB97M-V). D3 is the dftd3 library's, with zero damping for RPBE and Becke–Johnson damping for HSE06. The free adsorbate is in a box, at Γ. The DFT code's cutoffs are the middle of a smooth edge, and its single points have its search for lower electronic states. The slab's runs have no spin, and that with the adsorbate was tested for a magnetic state.", "slab": "The slab was cut from the bulk crystal, with 3 trilayers, of which the lowest is held. Its back is bare and relaxed. Its cell has 72 O and 48 In, and one adsorbate on one side, which is 0.56 per nm².", "search": "The learned potential PET-MAD with D3 and another learned potential proposed poses from 240 starts and 48 further moves. DFT took a few steps in 12 trials, and went on to relax 5. The search was for the whole molecule, and didn't look for its reactions, whose products may lie much lower. Starts were put in contact, so a barrier may lie between the gas and a structure here.", "known_errors": "Against 25 measured energies of small molecules on bare MgO, TiO₂ and ZnO, r²SCAN+rVV10 passed our check. It missed them by 0.12 eV on average (20% of their mean), always binding too strongly, and changes between like cases by 0.08 eV (23%). The other methods' errors in the energies were 9% in rev-vdW-DF2, 17% in RPBE-D3, 24% in HSE06-D3 and 19% in ωB97M-V. None of those adsorbates had F or W, so this case counts as unchecked. In 76 adsorptions of molecules on silicon and, less often, its oxide and nitride, mostly weak ones, the mean differences from our values corrected to CCSD(T) were 8% (0.05 eV) for r²SCAN+rVV10, 10% for rev-vdW-DF2, 12% for ωB97M-V, 15% for RPBE-D3 and 17% for HSE06-D3. In 70 random cases, two searches that were at least as thorough as this one differed by over 0.05 eV in five (by up to 1.2 eV, or about 50%), and in a sixth only one of them found a minimum with the molecule whole. So a lower structure is missed in a few per cent or more. In 25 cases, 1.3 to 2 times the area moved the energy by 0.02 eV on average (1%), and 0.19 at most. In 27 cases on nine crystalline faces, a slab half as thick again moved it by 0.01 eV on average (1%) and 0.08 at most, but on rutile TiO₂(110) the thickness moved it by up to 0.3 eV (12%).", "adsorption_energy_eV": {"r²SCAN+rVV10": -2.04, "rev-vdW-DF2": -1.34, "RPBE-D3": -0.97, "HSE06-D3": -2.01, "ωB97M-V": -2.13}, "agreement": "The 5 functionals agree on the sign. They span 1.16 eV, or 57% of r²SCAN+rVV10's value.", "lower_product_from_another_start": {"about": "So in r²SCAN+rVV10 the whole adsorbate is at best metastable. The barrier to this wasn't calculated and may be high, and other products may lie lower.", "binding": "It is split into F5W (bonded to the surface's In and O) and F (bonded to the surface's In). Within the adsorbate 1 W–F bond opened. Within the slab 3 In–O bonds opened and 1 In–O bond formed.", "energy_from_the_same_zero_eV": {"r²SCAN+rVV10": -3.32, "rev-vdW-DF2": -2.64, "RPBE-D3": -2.45, "HSE06-D3": -3.41, "ωB97M-V": -3.47}}, "log10_of_the_desorption_rate_per_s": {"about": "Only an estimate, which takes the binding energy for the barrier. Its prefactor of 1e16 per second is assumed, and could be off by two or three powers of ten. Each 0.1 eV of error in the energy is about another, and r²SCAN+rVV10 mostly binds too strongly, so the true rate is probably higher, and may lie outside the range. A reaction may come first.", "150 °C": {"r²SCAN+rVV10": -8, "range_over_the_functionals": [-9, 4]}, "300 °C": {"r²SCAN+rVV10": -2, "range_over_the_functionals": [-3, 7]}}, "in_r²SCAN+rVV10": {"geometry": {"about": "A bond here is a distance within 0.4 Å of the sum of two covalent radii, or 0.3 Å with H.", "binding": "Its W is bonded to 1 O of the surface; 2 of its F are each bonded to 1 In of the surface.", "bonds_to_the_surface": {"adsorbate W (which had bonds to 6 F) to surface O (which had bonds to 3 In)": {"ang": [1.86], "bond_index_ICOBI": [1.05]}, "adsorbate F (which had bonds to 1 W) to surface In (which had bonds to 5 O)": {"ang": [2.14, 2.26], "bond_index_ICOBI": [0.3, 0.25]}}, "height_of_its_lowest_F_over_the_outermost_O_ang": 0.72, "its_most_changed_bonds_free_and_adsorbed_ang": {"W–F": [[1.838, 2.077], [1.838, 2.077], [1.838, 1.872], [1.838, 1.869]]}, "largest_move_in_the_slab_but_for_H_ang": {"O": 0.38}, "shortest_distance_to_its_periodic_images_ang": 10.76}, "parts_of_the_energy_eV": {"straining_the_slab": 1.59, "straining_the_adsorbate": 4.09, "joining_the_two_in_those_shapes": -7.72}, "rVV10's_term_within_the_whole_eV": -0.42, "bader_charges_e": {"net_on_the_adsorbate's_atoms": -0.44, "at_its_closest_bonds_before_and_after": {"adsorbate W (which had bonds to 6 F)": [3.51, 3.41], "surface O (which had bonds to 3 In)": [-1.24, -1.18], "adsorbate F (which had bonds to 1 W)": [-0.58, -0.72], "surface In (which had bonds to 5 O)": [1.89, 1.99]}}, "dipole_of_the_free_adsorbate_debye": 0.0, "shift_of_the_vacuum_level_on_adsorption_eV": 0.82, "other_relaxed_structures": [{"binding": "Its W is bonded to 1 O of the surface; 2 of its F are each bonded to 1 In of the surface.", "closest_bonds": ["adsorbate W (which had bonds to 6 F) to surface O (which had bonds to 3 In), 1.85 Å", "adsorbate F (which had bonds to 1 W) to surface In (which had bonds to 5 O), 2.17 Å"], "energy_from_the_same_zero_eV": -1.97}], "structure": {"about": "In Å, from the slab's nearest atom, with z along the outward normal.", "cell_ang": [[14.324, 0.0, 0.0], [-7.162, 12.405, 0.0], [0.0, 0.0, 29.0]], "adsorbate": ["W 0.66 -0.72 1.59", "F -1.12 -1.11 2.02", "F 2.24 -1.56 0.53", "F 2.03 0.55 1.54", "F 0.24 0.48 2.93", "F 1.34 -1.91 2.84", "F 0.15 -2.52 0.67"], "nearest_atoms_of_the_slab": ["O 0.00 0.00 0.00", "In -0.51 -1.98 -1.29", "In 3.33 -1.63 -1.45", "O 3.34 0.40 -0.96", "O 1.25 -1.13 -2.13", "O -2.29 -3.05 -0.82", "O 0.06 -3.88 -1.97", "In 1.45 1.02 -1.48", "O 3.25 -3.72 -1.68", "O 1.67 2.96 -0.66", "In -1.79 -5.04 -1.15", "In 1.59 -5.22 -1.37", "O -3.73 0.17 -0.29"]}}, "orbital_levels_from_the_vacuum_eV": {"about": "A thin slab's edges differ from a thick crystal's, and may be those of either face. An empty level within 1.2 eV of the vacuum is left out.", "r²SCAN+rVV10": {"clean_slab_over_the_whole_zone": {"highest_filled": -6.5, "lowest_empty": -5.09}, "free_adsorbate": {"highest_filled": -11.17, "lowest_empty": -5.23}, "with_the_adsorbate_on_the_mesh": {"highest_filled": -7.33, "lowest_empty": -5.86, "shares_of_those_on_the_adsorbate": [0.0, 0.01]}}, "HSE06": {"clean_slab_over_the_whole_zone": {"highest_filled": -7.18, "lowest_empty": -4.79}, "free_adsorbate": {"highest_filled": -12.37, "lowest_empty": -4.98}, "with_the_adsorbate_on_the_mesh": {"highest_filled": -8.06, "lowest_empty": -5.6, "shares_of_those_on_the_adsorbate": [0.0, 0.01]}}}, "runs_below": "They are those on the slab with its adsorbate, and any that ran out of memory. The references' had like inputs, and are left out with their warnings. The first steps were stopped after six on purpose, which the DFT code can call a failure.", "run_times": ["relaxations with a learned potential, and not DFT (127 atoms): 36 s on one shared H100.", "search for poses with the learned potential PET-MAD-S 1.6.0 and D3 (127 atoms): 1,319 s on 16 vCPUs (AMD EPYC).", "r²SCAN+rVV10 first steps from several poses in the DFT code, 4 runs (127 atoms): 247 to 588 s each on 8 vCPUs (AMD EPYC).", "r²SCAN+rVV10 relaxation, 4 runs (127 atoms): 54 to 545 s each on 8 vCPUs (AMD EPYC, Intel Xeon).", "r²SCAN+rVV10 single point, 3 runs (127 atoms): 152 to 254 s each on 16 vCPUs (AMD EPYC).", "rev-vdW-DF2 and RPBE single points, 2 runs (127 atoms): 68 to 79 s each on 8 vCPUs (AMD EPYC).", "HSE06 single point, 2 runs (127 atoms): 17 to 18 s each on one H200.", "ωB97M-V single point, 2 runs (127 atoms): 28 s each on one H200."]}